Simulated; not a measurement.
{"material": "amorphous Ni₅₃Si₄₀B₇", "family": "amorphous metals", "design": {"base": "Ni", "second": "Si", "second_percent": 40, "third": "B", "third_percent": 7, "fourth": null, "fourth_percent": 0}, "nominal_atomic_percent": {"B": 7.0, "Ni": 53.0, "Si": 40.0}, "method": "One cell of this glass, which learned potentials quenched from the melt and DFT then relaxed. One cell's values scatter about the glass's. So fast a quench leaves more disorder than a real glass has, and the composition may really crystallise or unmix. VASP then calculated the cells in r²SCAN at one k-point, without spin. A cell counts as relaxed if no force is over 0.15 eV/Å. For the moduli, our DFT code relaxed the atoms of this cell further, to a tolerance of 0.01 eV/Å, in r²SCAN at one k-point, at VASP's volume and with spin treated as in VASP. No atom moved by more than 0.03 Å. Our DFT code then relaxed the atoms again under each of six strains, at ±1%. A cell gives no moduli if an atom then moves by over 0.15 Å. One k-point is coarse for a metal, so a finer mesh could move the moduli either way. The moduli are Voigt's averages, an upper bound. Neighbours are counted within the mean of their solid-angle shells (but within 0.4 Å of the sum of their covalent radii for a pair of B or P with B, Si, P or Ge), and their means are over the atoms. The mean bond length averages each kind of bond's median. The formation energy is from the elements' crystals and molecules, whose runs had their own cutoff and k-meshes, with no correction.", "check_against_measurements": {"summary": "Against measurements on amorphous metals, this method's mean error, and its root-mean-square error in a change, were: density 3% high and 9% (31 cases); Young's modulus 9% low and 17% (58 cases, and 2 with no value). Over amorphous materials of all sorts, they were 1% high and 2% for 50 bond lengths, and 1% high and 13% for 53 coordination numbers. No formation energy or thermal conductivity was compared. Magnetisations were compared almost only for alloys rich in Fe, Co and Ni. The spins start parallel, so a dilute alloy can keep a moment here and really be no ferromagnet, as Co₄₅Y₅₅ did, with 0.12 T. Moduli for which DFT relaxed the atoms under strain, as here, weren't compared with measurements. In those that were, a learned potential proposed how the atoms shift, which relaxes them less fully, and so gives stiffer values. So this record's method is probably further below measured moduli, on average, than that comparison shows.", "properties": {"density": {"bar": "missed, with an error in a change of 9%, against a bar of 5.5% and 80% for predicting no change", "least_change_taken_as_resolved": "10%"}, "Young's modulus": {"bar": "unchecked", "least_change_taken_as_resolved": "22%"}}}, "atoms_in_the_cell": {"B": 8, "Ni": 53, "Si": 40}, "density_g_per_cm3": 6.297, "youngs_modulus_gpa": 109.022, "mean_coordination": 10.574, "mean_bond_length_angstrom": 2.431, "formation_energy_ev_per_atom": -0.277, "bulk_modulus_gpa": 169.844, "shear_modulus_gpa": 39.132, "failures": [], "structure_from_the_learned_potential": {"cubic_cell_side_angstrom": 10.444, "positions_angstrom": {"B": [[7.928, 1.365, 7.949], [0.24, 5.122, 4.582], [6.838, 6.073, 0.969], [7.369, 8.577, 8.587], [0.666, 1.993, 3.702], [1.076, 8.526, 7.822], [1.155, 5.396, 5.98], [2.24, 1.713, 4.764]], "Ni": [[5.713, 0.212, 2.365], [7.767, 4.542, 0.051], [9.44, 2.01, 2.47], [0.173, 8.18, 0.929], [2.294, 5.548, 4.065], [8.194, 4.873, 6.613], [3.11, 8.519, 7.265], [5.809, 3.174, 5.391], [4.937, 6.256, 1.65], [8.797, 9.976, 8.497], [8.843, 3.231, 8.404], [5.458, 7.899, 7.855], [3.056, 0.137, 5.824], [6.356, 10.39, 8.498], [2.402, 2.696, 2.921], [3.181, 5.398, 10.228], [6.9, 6.623, 3.047], [2.9, 4.84, 6.611], [6.156, 4.245, 2.072], [7.264, 8.987, 6.48], [2.911, 0.383, 10.29], [2.153, 7.88, 9.478], [9.869, 8.649, 6.591], [4.297, 1.992, 8.933], [0.2, 4.073, 9.993], [5.443, 5.494, 6.859], [7.711, 6.9, 9.614], [6.559, 0.581, 4.866], [9.068, 5.429, 3.527], [10.176, 0.249, 0.838], [8.281, 7.006, 5.243], [0.524, 0.622, 5.223], [2.393, 2.352, 6.937], [1.542, 4.665, 1.571], [7.597, 0.37, 0.637], [4.347, 7.459, 3.672], [2.214, 10.437, 3.552], [0.539, 0.181, 7.499], [10.04, 7.655, 8.917], [8.827, 6.512, 1.25], [0.931, 1.776, 9.364], [4.894, 5.192, 4.197], [8.129, 2.45, 6.128], [2.968, 2.903, 0.456], [2.458, 7.21, 1.545], [0.311, 7.211, 4.629], [5.581, 5.863, 9.631], [6.744, 2.301, 9.555], [1.251, 5.752, 8.208], [6.121, 8.762, 10.315], [8.929, 9.443, 4.446], [1.154, 3.44, 5.15], [4.238, 1.437, 4.047]], "Si": [[4.199, 7.516, 0.074], [9.086, 1.507, 9.726], [7.527, 2.598, 1.311], [4.229, 9.411, 9.12], [3.562, 1.022, 1.891], [2.211, 8.096, 3.584], [3.534, 6.827, 5.697], [1.899, 9.543, 1.475], [4.525, 3.416, 7.26], [7.118, 4.843, 4.57], [8.823, 0.326, 6.274], [7.395, 6.808, 7.354], [9.272, 5.419, 8.821], [0.742, 9.765, 9.545], [10.008, 6.427, 6.715], [5.837, 8.386, 2.12], [8.87, 7.795, 3.057], [0.867, 6.204, 0.007], [3.552, 3.467, 4.853], [9.515, 4.203, 1.64], [5.066, 3.787, 0.02], [5.103, 9.78, 6.478], [6.079, 1.586, 6.994], [4.479, 9.641, 4.037], [0.498, 6.369, 2.545], [2.697, 0.47, 8.034], [0.82, 2.421, 1.188], [5.348, 0.649, 0.129], [1.451, 8.965, 5.735], [7.898, 0.318, 2.957], [6.181, 2.351, 3.353], [10.391, 10.43, 3.089], [10.386, 2.436, 6.886], [3.643, 6.378, 8.192], [9.41, 3.31, 4.382], [3.719, 4.464, 2.234], [6.016, 7.335, 5.238], [6.778, 4.321, 8.357], [2.246, 3.711, 8.802], [8.558, 8.764, 0.178]]}}, "structure_relaxed_by_dft": {"cubic_cell_side_angstrom": 10.444, "positions_angstrom": {"B": [[7.891, 1.39, 7.925], [0.341, 5.138, 4.54], [6.87, 6.123, 0.951], [7.183, 8.55, 8.539], [0.706, 1.981, 3.787], [1.062, 8.716, 7.823], [1.165, 5.434, 6.012], [2.275, 1.735, 4.831]], "Ni": [[5.7, 0.137, 2.266], [7.73, 4.543, 0.041], [9.435, 2.064, 2.556], [0.187, 8.188, 0.936], [2.388, 5.535, 4.059], [8.224, 4.922, 6.695], [3.051, 8.52, 7.258], [5.823, 3.081, 5.27], [4.963, 6.218, 1.629], [8.574, 9.943, 8.436], [8.81, 3.238, 8.462], [5.362, 7.904, 7.671], [3.094, 0.141, 5.812], [6.199, 10.389, 8.449], [2.41, 2.694, 2.94], [3.206, 5.418, 10.209], [6.964, 6.588, 3.028], [2.911, 4.777, 6.638], [6.179, 4.221, 2.049], [7.243, 8.965, 6.429], [2.845, 0.336, 10.294], [2.159, 7.888, 9.479], [9.884, 8.735, 6.565], [4.197, 1.989, 8.927], [0.222, 4.088, 10.037], [5.468, 5.461, 6.806], [7.778, 6.956, 9.608], [6.622, 0.57, 4.796], [9.105, 5.389, 3.535], [10.132, 0.276, 0.943], [8.303, 6.993, 5.252], [0.54, 0.605, 5.356], [2.387, 2.31, 7.002], [1.581, 4.681, 1.608], [7.591, 0.338, 0.492], [4.324, 7.404, 3.679], [2.171, 0.041, 3.589], [0.335, 0.31, 7.692], [10.131, 7.693, 8.936], [8.852, 6.507, 1.247], [1.005, 1.795, 9.5], [4.99, 5.179, 4.181], [8.09, 2.516, 6.104], [3.001, 2.906, 0.479], [2.475, 7.179, 1.608], [0.371, 7.197, 4.667], [5.616, 5.98, 9.593], [6.672, 2.313, 9.557], [1.278, 5.717, 8.241], [6.088, 8.755, 10.313], [8.765, 9.461, 4.413], [1.214, 3.488, 5.198], [4.267, 1.411, 4.005]], "Si": [[4.158, 7.54, 0.136], [9.199, 1.365, 9.57], [7.578, 2.561, 1.253], [4.176, 9.354, 9.11], [3.562, 1.012, 1.877], [2.235, 8.15, 3.601], [3.625, 6.765, 5.75], [1.853, 9.567, 1.552], [4.583, 3.368, 7.22], [7.203, 4.773, 4.625], [8.774, 0.358, 6.23], [7.346, 6.821, 7.37], [9.3, 5.429, 8.844], [0.729, 9.774, 9.657], [10.029, 6.49, 6.75], [5.79, 8.321, 2.145], [8.978, 7.761, 3.099], [0.896, 6.205, 0.035], [3.594, 3.473, 4.82], [9.484, 4.198, 1.623], [5.063, 3.903, 0.018], [5.118, 9.793, 6.374], [6.073, 1.544, 6.892], [4.461, 9.613, 4.001], [0.515, 6.378, 2.567], [2.568, 0.338, 7.999], [0.818, 2.459, 1.28], [5.297, 0.643, 0.072], [1.467, 8.981, 5.718], [7.917, 0.312, 2.796], [6.228, 2.263, 3.25], [10.348, 0.028, 3.21], [10.296, 2.488, 6.841], [3.648, 6.38, 8.184], [9.492, 3.338, 4.431], [3.746, 4.443, 2.255], [6.043, 7.321, 5.207], [6.733, 4.314, 8.375], [2.263, 3.699, 8.842], [8.607, 8.791, 0.166]]}}, "run_times": ["tight r²SCAN relaxation in our DFT code, 6 runs (96 to 101 atoms): 22 to 28 s each on 16 vCPUs (AMD EPYC, Intel Xeon).", "r²SCAN relaxations in our DFT code at a strain of each sign, 18 runs (96 to 101 atoms): 39 to 83 s each on 16 vCPUs (AMD EPYC, Intel Xeon)."]}